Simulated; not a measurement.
{"formula": "Li2MgH4", "space_group": "Pbam", "property": "relaxed structure and formation energy", "method": {"name": "r²SCAN", "program": "dft", "known_error": "On compounds other than oxides and halides in our tests, it missed measured formation enthalpies by 0.06 eV per atom and volumes by 1.6% on average. Its competing phases and elements may have used any of our builds. Put on one zero, their energies agreed within 0.13 meV per atom in nine of ten, but about one magnetic run in fifty ended in another state."}, "notes": ["A learned potential took the relaxation's first steps, and DFT finished it. No distortion of lower symmetry was looked for, except any that an order of spins or orbitals brings, so the crystal may be unstable against one.", "The hull is built from a list of measured and predicted phases of these elements, in the same method. Most of those were relaxed by a learned potential and then loosely by DFT, which in a few left the potential's cell as it was.", "The formation energy leaves out zero-point energy, which matters with so much hydrogen.", "A label such as H1 counts that element's sites, in the structure's order.", "The formation energy is relative to bcc Li, hcp Mg and H₂ molecules.", "The relaxed crystal is itself among the listed phases, one from the Materials Project.", "The gap in r²SCAN is typically 20 to 30% too narrow, by our tests."], "structure": {"cell": {"a": 4.874, "b": 9.254, "c": 2.913}, "sites": [["Li", "4g", 0.0152, 0.29, 0], ["Mg", "2b", 0, 0, 0.5], ["H", "4g", 0.2044, 0.0875, 0], ["H", "4h", 0.2224, 0.8244, 0.5]], "relaxed_in": "r²SCAN", "before_relaxation": {"source": "a calculated one from the Materials Project", "space_group": "Pbam", "cell": {"a": 4.924, "b": 9.301, "c": 2.925}, "sites": [["Li", "4g", 0.0176, 0.2895, 0], ["Mg", "2b", 0, 0, 0.5], ["H", "4g", 0.206, 0.0871, 0], ["H", "4h", 0.2179, 0.823, 0.5]]}}, "values": {"formation_energy_eV_per_atom": -0.362, "energy_above_hull_meV_per_atom": 20, "cohesive_energy_eV_per_atom": 2.39, "band_gap_eV": 4.15, "gap_is_direct": false, "least_direct_gap_eV": 4.69, "density_g_per_cm3": 1.07, "volume_Å3_per_atom": 9.39, "magnetic_order": "none", "dimensions_of_bonding": 3, "is_polar": false, "nearest_neighbours_Å": {"Li–H": 1.89, "Mg–H": 1.94}, "neighbours": {"Li": "6 H at 1.89 to 2.14 Å [LiH₆ octahedron, uneven bonds, angles 78 to 115°]", "Mg": "6 H (4 at 1.94 and 2 at 1.95 Å) [MgH₆ octahedron, angles 83 to 97°]", "H1": "2 Li at 1.89 and 2.09 Å and 2 Mg at 1.94 Å", "H2": "1 Mg at 1.95 Å and 4 Li (2 at 1.96 and 2 at 2.14 Å)"}, "shortest_distances_of_other_pairs_Å": {"Li–Li": 2.55, "Mg–Mg": 2.91, "Li–Mg": 3.05}, "lowest_mixture_of_other_formulas": [{"formula": "LiH", "space_group": "Fm-3m", "share_of_atoms": 0.571, "formation_energy_eV_per_atom": -0.468, "structure_is_from": "the Materials Project"}, {"formula": "MgH2", "space_group": "P4_2/mnm", "share_of_atoms": 0.429, "formation_energy_eV_per_atom": -0.265, "structure_is_from": "the Materials Project"}], "energy_above_that_mixture_meV_per_atom": 20}, "notes_on_the_results": {"notes": ["Through its 6 H, Li shares faces with 2 Li, edges with 2 Li and 2 Mg, and corners with 4 Li (Li–H–Li 141°) and 4 Mg. Through its 6 H, Mg shares edges with 4 Li and 2 Mg, and corners with 8 Li.", "Learned potentials relaxed some other structures of this formula and put them higher, and DFT didn't calculate them. The nearest is in space group I4/mmm, and is estimated to lie about 110 meV per atom higher.", "No moments survive from a start with parallel spins.", "The band gap is indirect, from the zone-boundary point k = (0, 0, 0.5) to a point near k = (0.33, 0, 0.5). The least direct gap lies at a point near k = (0, 0.22, 0). Here k is in the reciprocal axes of the conventional cell."]}, "run_times": {"relaxation_and_ground_state": ["r²SCAN single point, 2 runs (14 atoms): 5 s (72 k-points, spin-polarised) and 5 s (288 k-points) on 4 vCPUs.", "r²SCAN relaxation (14 atoms, 72 k-points, 6 steps): 9 s on 4 vCPUs (Intel Xeon Platinum 8488C).", "r²SCAN single point with band energies, 2 runs (14 atoms, 72 k-points): 4 s (bands at 18 k-points) and 12 s (bands at 99 k-points) on 4 vCPUs.", "Together these used 2.3 vCPU-minutes."]}}